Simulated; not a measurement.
{"fragment": "Si2Cl6", "formula": "Si2Cl6", "face": "δ-Ni₂Si(100)", "about": "Part of a network of reactions for the thermal atomic layer deposition of Ni2Si on itself. The slab was cut from the crystal at rev-vdW-DF2's lattice (a = 5.016, b = 3.715, c = 7.040 Å), and is 6.9 Å thick, with its lowest 44% of atoms held and Ni outermost. In rev-vdW-DF2 it had the lowest surface energy, by only 1 to 3%, of 57 endings of 9 low-index faces that aren't polar, each in its smallest cell, at chemical potentials midway between those of the film's equilibria with its two neighbouring solids. In rev-vdW-DF2's tests of this slab with Cl, CO and an adatom, a finer k-mesh than the energies' moved an energy of adsorption by up to 0.007 eV (0.5%), a wider cell (where the site was the same) by 0.009 eV (0.7%), and more held layers by 0.07 eV (5.0%), where the percentages are of those energies' mean size. The film is taken to be this form of the crystal, though it may grow in another, or be amorphous.", "method": "Plane-wave PAW DFT. rev-vdW-DF2 made the structures and vibrations, from starts that learned potentials proposed, and r²SCAN+rVV10, optB88-vdW and RPBE are single points on those structures. optB88-vdW is close kin to rev-vdW-DF2, so their agreement shows little, and RPBE has no dispersion, so it binds large fragments too weakly. A star marks what is adsorbed. Each fragment is alone in its cell on a clean face, where a film that grows is crowded and rough. Energies are electronic, with no zero-point energy unless they say so. The slab is Ni48Si24, with its lowest 32 atoms held, in a cell of 1.05 nm² by 25 Å, with a dipole correction. Its k-mesh is 2×2 shifted for structures and 3×3 for energies, which are extrapolated from a Gaussian smearing of 0.2 eV. Each energy had a search for lower electronic states. rev-vdW-DF2's also tested for a magnet, and the other methods have spin only where it found one. Free molecules and solids were relaxed in rev-vdW-DF2 too, in cells and meshes of their own, and each method has one cutoff for them and the slab. Atoms count as bonded within 1.22 times the sum of their covalent radii plus 0.1 Å, and hollows of different stacking aren't told apart. Wavenumbers are with the slab held still, so by the reduced mass the stretch of a bond to one of its atoms is too low, by up to about half where that atom is much the lighter.", "search": "The learned potential PET-MAD relaxed 112 starts, which were made by bringing the free molecule down onto the face, so a form that lies behind a barrier isn't among them. It then tried 96 changes to the lowest. Another learned potential relaxed 144 more starts. DFT relaxed 4 of the proposed structures.", "known_errors": ["Against 9 binding energies of H, O and small molecules on Ru, Rh and Ir, derived from measurements, the mean absolute error was 0.33 eV (29% of the mean size) in rev-vdW-DF2, 0.49 (43%) in r²SCAN+rVV10, 0.33 (29%) in optB88-vdW and 0.29 (25%) in RPBE. In rev-vdW-DF2, all of them were too strong. RPBE's error is mostly that of NH₃ and two alkanes, which it binds too weakly or not at all. In rev-vdW-DF2, 7 differences between them of over 0.2 eV (0.61 on average) were 25% off, and 100% had the right sign. So rev-vdW-DF2 missed our pass mark (0.2 eV and 25%, with differences under 50% off and 85% right in sign). Trends between faces are barely tested. No measured case had a halogen, a precursor or a large ligand, or was on Mo or a compound.", "A random 75 early fragments were searched again, about three times as hard and from another seed. In rev-vdW-DF2 that found a state over 0.1 eV lower (3% of a mean formation energy) in 6 of them, by at most 0.8 eV. The larger ones among them had had about 50 to 65 starts on PET-MAD, where later ones have 112."], "adsorption_energy_eV": {"reaction": "Si2Cl6(g) → Si2Cl6*", "rev-vdW-DF2": -1.1, "r²SCAN+rVV10": -1.34, "optB88-vdW": -1.19, "RPBE": 0.27, "range": "1.61 eV, 165% of their mean size (0.24 eV without RPBE)", "signs": "differ, but only by RPBE's"}, "formation_energy_eV": {"reaction": "6 HCl(g) + 2 SiH4(g) → Si2Cl6* + 7 H2(g)", "rev-vdW-DF2": -5.85, "r²SCAN+rVV10": -6.26, "optB88-vdW": -6.1, "RPBE": -3.74, "range": "2.52 eV, 46% of their mean size (0.41 eV without RPBE)", "signs": "agree"}, "desorption": {"about": "Whole, by detailed balance with an ideal gas, assuming that every collision sticks with no barrier, on 15 sites a nm². It may react sooner. The adsorbate's atoms vibrate harmonically on a rigid slab, with imaginary modes and those under 50 cm⁻¹ raised to that, which understates the entropy of what is loosely bound.", "°C": [200, 300, 400], "rev-vdW-DF2_zero_point_change_on_adsorbing_eV": 0.02, "free_energy_of_adsorption_at_10_Pa_eV": {"rev-vdW-DF2": [0.26, 0.52, 0.79], "r²SCAN+rVV10": [0.01, 0.28, 0.55], "optB88-vdW": [0.17, 0.44, 0.7]}, "log10_rate_constant_per_s": {"rev-vdW-DF2": [6.4, 8.3, 9.5], "r²SCAN+rVV10": [3.8, 6.1, 7.7], "optB88-vdW": [5.5, 7.5, 8.9], "range": [2.6, 2.2, 1.8]}, "unbound_at_this_structure_or_too_weakly_bound_for_a_rate_in": ["RPBE"]}, "in_rev-vdW-DF2": {"bonded": "Cl to 1 Ni (×2)", "bonds_to_the_slab_Å": {"Cl1–Ni(s)": [2.32], "Cl6–Ni(s)": [2.32]}, "own_bonds_Å": {"Cl1–Si2": 2.09, "Si2–Cl3": 2.04, "Si2–Cl4": 2.05, "Si2–Si5": 2.37, "Si5–Cl6": 2.09, "Si5–Cl7": 2.05, "Si5–Cl8": 2.04}, "bader_charge_e": -0.05, "bader_charges_e": {"Cl1": -0.7, "Si2": 2.11, "Cl3": -0.72, "Cl4": -0.71, "Si5": 2.11, "Cl6": -0.7, "Cl7": -0.71, "Cl8": -0.72}, "work_function_eV": {"clean": 4.95, "with_it": 4.22}, "d_band_centre_of_the_bonded_atoms_when_clean_eV": -1.34, "largest_move_of_a_slab_atom_Å": 0.1, "wavenumbers_cm-1": "17 26 26 46 50 72 75 79 91 115 125 142 161 196 198 206 215 310 411 519 522 568 575 580", "poses_and_their_eV_above_it_on_the_structures_mesh": [["Cl to 1 Ni (×2)", 0.0], ["Cl to 1 Ni (×2)", 0.03]], "structure_Å": "Cl1 0.00 0.00 2.36; Si2 1.66 0.72 3.41; Cl3 2.29 2.48 2.60; Cl4 1.04 1.03 5.34; Si5 3.38 -0.91 3.41; Cl6 2.76 -2.61 2.36; Cl7 3.73 -1.51 5.34; Cl8 5.11 -0.18 2.60; Ni(s) 0.22 0.15 0.06; Ni(s) 2.90 -2.39 0.06"}, "run_times": ["a search for a fragment's poses with the learned potential PET-MAD (80 atoms): 563 s on 16 vCPUs (AMD EPYC).", "relaxations with a learned potential, and not DFT (80 atoms): 19 s on one shared H100.", "rev-vdW-DF2 relaxation of a slab, 5 runs (72 to 80 atoms): 23 to 165 s each on 16 vCPUs (AMD EPYC).", "rev-vdW-DF2 single point on a slab, with a search for lower electronic states, 3 runs (72 to 80 atoms): 17 to 306 s each on 16 vCPUs (AMD EPYC).", "r²SCAN+rVV10 single point on a slab, with a search for lower electronic states, 2 runs (72 to 80 atoms): 100 to 276 s each on 16 vCPUs (AMD EPYC).", "optB88-vdW single point on a slab, with a search for lower electronic states, 2 runs (72 to 80 atoms): 37 to 62 s each on 16 vCPUs (AMD EPYC).", "RPBE single point on a slab, with a search for lower electronic states, 2 runs (72 to 80 atoms): 30 to 58 s each on 16 vCPUs (AMD EPYC).", "rev-vdW-DF2 force constants of an adsorbate by finite differences in the DFT code, 2 runs (80 atoms): 411 to 465 s each on 16 vCPUs (AMD EPYC)."]}